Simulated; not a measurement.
{"formula": "SrCaAuSn", "space_group": "F-43m", "property": "Mössbauer parameters", "of": {"nucleus": "197Au"}, "method": {"name": "r²SCAN", "program": "dft", "known_error": "In our tests on ten salts, and no alloy, its splittings missed the measured ones by 0.4 mm/s on average, and by as much where they were small."}, "notes": ["The parameters are for atoms at rest. They are calculated with harder PAW data than usual. Velocities are for the γ ray of 77.3 keV.", "The line was fitted to shifts from −1.47 to +2.45 mm/s, so one outside that range may be further off.", "The values leave out spin–orbit coupling."], "values": {"sites": {"Au": {"isomer_shift_mm_per_s": null, "quadrupole_splitting_mm_per_s": 0}}}, "structure": {"cell": {"a": 7.671}, "sites": [["Sr", "4a", 0, 0, 0], ["Ca", "4b", 0.5, 0.5, 0.5], ["Au", "4c", 0.25, 0.25, 0.25], ["Sn", "4d", 0.75, 0.75, 0.75]], "relaxed_in": "r²SCAN", "starting_structure": "a calculated one from the Alexandria database"}, "ground_state": {"method": "r²SCAN", "program": "dft", "energy_above_hull_meV_per_atom": 107, "magnetic_order": "none"}, "notes_on_the_results": {"notes": ["At Au the isomer shift comes out as +5.14 mm/s.", "By Löwdin's projections, Au's d orbitals hold 9.74 electrons. These counts move charge from anions to cations, so they compare only between sites with like neighbours, and to about 0.03 electron.", "The isomer shift is against a source in Pt, from the density at the nucleus by a straight line that is fitted to the measured shifts of 12 sites. It misses those by nearly a fifth of their range, so the shift isn't given as a value."]}, "run_times": {"this_property": ["r²SCAN single point with electric field gradients, 2 runs (4 atoms, 800 eV cutoff): 55 s (15×15×15 k-mesh) and 85 s (21×21×21 k-mesh) on 4 vCPUs.", "r²SCAN single point (4 atoms, 12×12×12 k-mesh): 9 s on 4 vCPUs (AMD EPYC).", "Together these used 9.9 vCPU-minutes."]}}